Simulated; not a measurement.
{"formula": "Ni2SiO4", "space_group": "Fd-3m", "property": "shifts of the vibrations at Γ with pressure", "method": {"name": "harmonic modes at Γ, from force constants by displacements in r²SCAN+U, in cells with 2% less and more volume, with the shape and atoms relaxed, in the same magnetic order", "program": "The DFT code, with our own scripts for the modes and their slopes", "known_error": "We haven't tested a magnet's slopes against measurement, but in 14 insulators without moments, half of 62 measured slopes, all under 10 cm⁻¹ per GPa, were met within 0.4."}, "notes": ["A Grüneisen parameter is −d ln ν/d ln V, and a slope is that times the frequency over the bulk modulus, both at zero pressure and 0 K.", "In our tests, two codes' Grüneisen parameters differed by up to 0.15 for lines above 170 cm⁻¹, and mostly by up to 0.4 for those from 90 to 150, and none under 90 was compared. For a line near 90 cm⁻¹ that pressure softens fast, they were −5.9 and −4.4.", "Polar modes are taken at their transverse frequencies.", "The magnetic order lowers the symmetry, and so splits some lines. Their means are given.", "The remaining notes are on the crystal's structure and ground state.", "The measured crystal that matches it was made under high pressure, and may be only metastable at normal pressure.", "In our tests on oxides of divalent Mn or Ni, the gap in r²SCAN with a U was mostly too narrow, by up to 1.8 eV.", "r²SCAN+U can choose the wrong magnetic order, or give one to a crystal that really has none."], "structure": {"origin_choice": 2, "cell": {"a": 8.057}, "sites": [["Ni", "16c", 0, 0, 0], ["Si", "8b", 0.375, 0.375, 0.375], ["O", "32e", 0.2563, 0.2563, 0.2563]], "relaxed_in": "r²SCAN+U (U = 2.4 eV on Ni)", "starting_structure": "a measured one from the Crystallography Open Database"}, "values": {"highest_mode_slope_cm-1_per_GPa": 4.3, "highest_mode_gruneisen_parameter": 1.17, "least_gruneisen_parameter_of_modes_from_50_cm-1": 0.7, "modes": [{"frequency_cm-1": 169, "symmetry": "T2u", "allowed_in": "neither Raman nor infrared", "gruneisen_parameter": 1.5, "slope_cm-1_per_GPa": 1.1, "kinetic_energy_and_motion": "Ni 93%"}, {"frequency_cm-1": 232, "symmetry": "T1u", "allowed_in": "infrared", "gruneisen_parameter": 0.74, "slope_cm-1_per_GPa": 0.8, "kinetic_energy_and_motion": "Ni 85%"}, {"frequency_cm-1": 237, "symmetry": "Eu", "allowed_in": "neither Raman nor infrared", "gruneisen_parameter": 1.85, "slope_cm-1_per_GPa": 1.9, "kinetic_energy_and_motion": "Ni 99%"}, {"frequency_cm-1": 304, "symmetry": "T2g", "allowed_in": "Raman", "gruneisen_parameter": 1.57, "slope_cm-1_per_GPa": 2.1, "kinetic_energy_and_motion": "O 58%, Si 42%; shifts SiO₄ groups"}, {"frequency_cm-1": 331, "symmetry": "A2u", "allowed_in": "neither Raman nor infrared", "gruneisen_parameter": 1.14, "slope_cm-1_per_GPa": 1.7, "kinetic_energy_and_motion": "Ni 99%"}, {"frequency_cm-1": 336, "symmetry": "T1g", "allowed_in": "neither Raman nor infrared", "gruneisen_parameter": 1.27, "slope_cm-1_per_GPa": 1.9, "kinetic_energy_and_motion": "O 100%; turns SiO₄ groups"}, {"frequency_cm-1": 353, "symmetry": "T1u", "allowed_in": "infrared", "gruneisen_parameter": 2.04, "slope_cm-1_per_GPa": 3.2, "kinetic_energy_and_motion": "Ni 45%, O 44%; stretches Ni–O"}, {"frequency_cm-1": 371, "symmetry": "Eg", "allowed_in": "Raman", "gruneisen_parameter": 1.11, "slope_cm-1_per_GPa": 1.8, "kinetic_energy_and_motion": "O 100%; bends SiO₄ groups"}, {"frequency_cm-1": 418, "symmetry": "T2u", "allowed_in": "neither Raman nor infrared", "gruneisen_parameter": 1.47, "slope_cm-1_per_GPa": 2.7, "kinetic_energy_and_motion": "O 93%; turns SiO₄ groups"}, {"frequency_cm-1": 507, "symmetry": "T1u", "allowed_in": "infrared", "gruneisen_parameter": 0.81, "slope_cm-1_per_GPa": 1.8, "kinetic_energy_and_motion": "O 61%, Si 25%; bends SiO₄ groups"}, {"frequency_cm-1": 519, "symmetry": "Eu", "allowed_in": "neither Raman nor infrared", "gruneisen_parameter": 1.09, "slope_cm-1_per_GPa": 2.5, "kinetic_energy_and_motion": "O 99%; bends SiO₄ groups"}, {"frequency_cm-1": 584, "symmetry": "T2g", "allowed_in": "Raman", "gruneisen_parameter": 0.7, "slope_cm-1_per_GPa": 1.8, "kinetic_energy_and_motion": "O 86%; bends SiO₄ groups"}, {"frequency_cm-1": 802, "symmetry": "A2u", "allowed_in": "neither Raman nor infrared", "gruneisen_parameter": 1.25, "slope_cm-1_per_GPa": 4.5, "kinetic_energy_and_motion": "O 99%; stretches Si–O symmetrically"}, {"frequency_cm-1": 802, "symmetry": "T1u", "allowed_in": "infrared", "gruneisen_parameter": 1.48, "slope_cm-1_per_GPa": 5.3, "kinetic_energy_and_motion": "O 57%, Si 43%; stretches Si–O antisymmetrically"}, {"frequency_cm-1": 816, "symmetry": "T2g", "allowed_in": "Raman", "gruneisen_parameter": 1.47, "slope_cm-1_per_GPa": 5.4, "kinetic_energy_and_motion": "O 56%, Si 44%; stretches Si–O antisymmetrically"}, {"frequency_cm-1": 838, "symmetry": "A1g", "allowed_in": "Raman", "gruneisen_parameter": 1.17, "slope_cm-1_per_GPa": 4.3, "kinetic_energy_and_motion": "O 100%; stretches Si–O symmetrically"}], "bulk_modulus_GPa": 225}, "measured": ["Measured: bulk modulus 214 GPa (spinel (γ), 298 K, isothermal, K0' set to 4.0, X-ray diffraction).", "Measured: bulk modulus 227 GPa (spinel, isothermal, K' fixed at 4).", "Measured: bulk modulus 223 GPa (powder X-ray diffraction under hydrostatic pressure)."], "ground_state": {"method": "r²SCAN+U", "program": "dft", "energy_above_hull_meV_per_atom": 0, "magnetic_order": "antiferromagnetic"}, "notes_on_the_results": {"notes": ["A separate calculation of its harmonic spectrum, by frozen waves, found no imaginary mode at its own wavevectors."]}, "run_times": {"this_property": ["r²SCAN+U relaxation in a fixed cell (28 atoms, 150 k-points, spin-polarised, 3 steps): 4 s on one H100 GPU.", "r²SCAN+U relaxation in a fixed cell, 4 runs (28 atoms, 150 k-points, spin-polarised): from 26 s (2 steps) to 34 s (4 steps) on 16 vCPUs (Intel Xeon), summing to 2.1 min.", "r²SCAN+U finite-difference Γ-point phonons with their ground state, 2 runs (28 atoms, 36 k-points, spin-polarised): 11 to 21 min each on 16 vCPUs.", "r²SCAN+U finite-difference Γ-point phonons with their ground state (28 atoms, 36 k-points, spin-polarised): 85 s on one H100 GPU.", "Together these used 9.1 vCPU-hours and 90 s of an H100."]}}